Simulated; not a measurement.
{"formula": "KBaFeO3", "space_group": "Cmce", "property": "infrared spectrum", "method": {"name": "r²SCAN+U (U = 2.5 eV on Fe), from the harmonic vibrations at Γ and the Born charges, with those charges from Berry phases, and with the electronic permittivity in HSE06", "program": "dft", "known_error": "In our tests of r²SCAN on 200 measured infrared and Raman lines of 41 crystals, half of the frequencies were within 1.6% and nine in ten within 7%, soft ones worst, but no intensity was compared with a measurement; none of those tests was on a magnet."}, "notes": ["In our tests HSE06's electronic permittivity was 5% below the measured one in MnO, and 7 to 25% below PBEsol+U's in four oxides.", "By symmetry, the optical modes are 11Ag + 7B1g + 6B2g + 12B3g, seen in Raman spectra alone; 11B1u + 10B2u + 6B3u, seen in infrared spectra alone; and 6Au, seen in neither.", "Only a few kinds of bond are examined in naming a mode's motion, so it may also stretch others.", "The lines are at their harmonic, transverse frequencies. Stability away from Γ wasn't calculated. Intensities are areas, averaged over directions and for a mole of the formula as it's written. A relative one has the largest as 100, and is null where symmetry forbids the line. Brackets give the direction of the field that is absorbed. Only the main shares of the kinetic energy are given.", "The remaining notes are on the crystal's structure and ground state.", "In our tests on oxides, the gap in r²SCAN with a U missed measured ones by 0.5 eV on average, and was about as often too wide as too narrow.", "r²SCAN+U can choose the wrong magnetic order, or give one to a crystal that really has none."], "structure": {"cell": {"a": 5.813, "b": 11.56, "c": 12.803}, "sites": [["K", "8f", 0, 0.0479, 0.1416], ["Ba", "8f", 0, 0.1434, 0.5808], ["Fe", "8f", 0, 0.2304, 0.3365], ["O", "8e", 0.25, 0.2685, 0.25], ["O", "8f", 0, 0.0753, 0.3764], ["O", "8f", 0, 0.1703, 0.9511]], "relaxed_in": "r²SCAN+U (U = 2.5 eV on Fe)", "starting_structure": "a measured one from the Crystallography Open Database"}, "values": {"infrared_active_lines": 27, "strongest_line_cm-1": 586, "its_intensity_km_per_mol": 723, "total_intensity_km_per_mol": 3282, "highest_polar_longitudinal_frequency_cm-1": 783, "lines": [{"frequency_cm-1": 35, "symmetry": "Au", "relative_intensity": null, "raman_active": false, "kinetic_energy": "Ba 59%, O 24%"}, {"frequency_cm-1": 40, "symmetry": "B2g", "relative_intensity": null, "raman_active": true, "kinetic_energy": "O 46%, Ba 37%"}, {"frequency_cm-1": 41, "symmetry": "B1g", "relative_intensity": null, "raman_active": true, "kinetic_energy": "Ba 69%"}, {"frequency_cm-1": 56, "symmetry": "B1u (∥ c)", "relative_intensity": 0, "raman_active": false, "kinetic_energy": "Ba 57%, K 24%"}, {"frequency_cm-1": 68, "symmetry": "Ag", "relative_intensity": null, "raman_active": true, "kinetic_energy": "Ba 37%, Fe 27%, O 26%"}, {"frequency_cm-1": 76, "symmetry": "B3u (∥ a)", "relative_intensity": 21, "raman_active": false, "kinetic_energy": "O 59%, Ba 30%"}, {"frequency_cm-1": 82, "symmetry": "Ag", "relative_intensity": null, "raman_active": true, "kinetic_energy": "K 53%, Ba 41%"}, {"frequency_cm-1": 90, "symmetry": "B3g", "relative_intensity": null, "raman_active": true, "kinetic_energy": "K 54%, Ba 34%"}, {"frequency_cm-1": 92, "symmetry": "B1u (∥ c)", "relative_intensity": 3, "raman_active": false, "kinetic_energy": "K 77%, Ba 19%"}, {"frequency_cm-1": 95, "symmetry": "B2u (∥ b)", "relative_intensity": 2, "raman_active": false, "kinetic_energy": "K 86%"}, {"frequency_cm-1": 96, "symmetry": "B2g", "relative_intensity": null, "raman_active": true, "kinetic_energy": "Ba 57%, O 41%"}, {"frequency_cm-1": 101, "symmetry": "B1g", "relative_intensity": null, "raman_active": true, "kinetic_energy": "K 90%"}, {"frequency_cm-1": 106, "symmetry": "B2u (∥ b)", "relative_intensity": 2, "raman_active": false, "kinetic_energy": "Ba 57%, O 20%, K 17%"}, {"frequency_cm-1": 109, "symmetry": "B3g", "relative_intensity": null, "raman_active": true, "kinetic_energy": "Ba 67%, K 29%"}, {"frequency_cm-1": 111, "symmetry": "B3u (∥ a)", "relative_intensity": 14, "raman_active": false, "kinetic_energy": "K 79%"}, {"frequency_cm-1": 115, "symmetry": "Au", "relative_intensity": null, "raman_active": false, "kinetic_energy": "K 58%, Ba 22%, O 18%"}, {"frequency_cm-1": 116, "symmetry": "B3g", "relative_intensity": null, "raman_active": true, "kinetic_energy": "Ba 55%, K 39%"}, {"frequency_cm-1": 116, "symmetry": "B2g", "relative_intensity": null, "raman_active": true, "kinetic_energy": "K 86%"}, {"frequency_cm-1": 117, "symmetry": "Au", "relative_intensity": null, "raman_active": false, "kinetic_energy": "O 63%, K 19%"}, {"frequency_cm-1": 117, "symmetry": "B2u (∥ b)", "relative_intensity": 2, "raman_active": false, "kinetic_energy": "K 51%, Ba 34%"}, {"frequency_cm-1": 118, "symmetry": "B1g", "relative_intensity": null, "raman_active": true, "kinetic_energy": "Fe 45%, O 41%"}, {"frequency_cm-1": 124, "symmetry": "Ag", "relative_intensity": null, "raman_active": true, "kinetic_energy": "Ba 60%, K 34%"}, {"frequency_cm-1": 128, "symmetry": "B3g", "relative_intensity": null, "raman_active": true, "kinetic_energy": "K 46%, Fe 21%, Ba 21%"}, {"frequency_cm-1": 133, "symmetry": "Ag", "relative_intensity": null, "raman_active": true, "kinetic_energy": "K 81%"}, {"frequency_cm-1": 135, "symmetry": "B1u (∥ c)", "relative_intensity": 0, "raman_active": false, "kinetic_energy": "K 77%, Ba 22%"}, {"frequency_cm-1": 143, "symmetry": "B2u (∥ b)", "relative_intensity": 17, "raman_active": false, "kinetic_energy": "Ba 42%, Fe 27%, O 24%"}, {"frequency_cm-1": 151, "symmetry": "B1u (∥ c)", "relative_intensity": 13, "raman_active": false, "kinetic_energy": "O 37%, Fe 35%, Ba 26%"}, {"frequency_cm-1": 151, "symmetry": "Au", "relative_intensity": null, "raman_active": false, "kinetic_energy": "O 86%"}, {"frequency_cm-1": 154, "symmetry": "B3u (∥ a)", "relative_intensity": 0, "raman_active": false, "kinetic_energy": "O 64%, Fe 18%, Ba 17%"}, {"frequency_cm-1": 156, "symmetry": "Ag", "relative_intensity": null, "raman_active": true, "kinetic_energy": "Ba 58%, O 18%, Fe 17%"}, {"frequency_cm-1": 164, "symmetry": "B1g", "relative_intensity": null, "raman_active": true, "kinetic_energy": "O 92%"}, {"frequency_cm-1": 172, "symmetry": "B3g", "relative_intensity": null, "raman_active": true, "kinetic_energy": "Fe 42%, K 27%, O 16%"}, {"frequency_cm-1": 174, "symmetry": "B1g", "relative_intensity": null, "raman_active": true, "kinetic_energy": "O 93%"}, {"frequency_cm-1": 181, "symmetry": "B1u (∥ c)", "relative_intensity": 18, "raman_active": false, "kinetic_energy": "O 36%, Fe 33%, Ba 27%"}, {"frequency_cm-1": 184, "symmetry": "B2u (∥ b)", "relative_intensity": 10, "raman_active": false, "kinetic_energy": "O 68%, K 21%"}, {"frequency_cm-1": 185, "symmetry": "B3g", "relative_intensity": null, "raman_active": true, "kinetic_energy": "Fe 47%, O 43%"}, {"frequency_cm-1": 192, "symmetry": "Ag", "relative_intensity": null, "raman_active": true, "kinetic_energy": "O 66%, Fe 23%"}, {"frequency_cm-1": 193, "symmetry": "B3u (∥ a)", "relative_intensity": 0, "raman_active": false, "kinetic_energy": "O 95%"}, {"frequency_cm-1": 196, "symmetry": "B2g", "relative_intensity": null, "raman_active": true, "kinetic_energy": "O 88%"}, {"frequency_cm-1": 231, "symmetry": "B3g", "relative_intensity": null, "raman_active": true, "kinetic_energy": "O 82%, Fe 17%"}, {"frequency_cm-1": 235, "symmetry": "B1u (∥ c)", "relative_intensity": 4, "raman_active": false, "kinetic_energy": "O 76%, Fe 23%"}, {"frequency_cm-1": 253, "symmetry": "B3u (∥ a)", "relative_intensity": 33, "raman_active": false, "kinetic_energy": "O 68%, Fe 32%"}, {"frequency_cm-1": 254, "symmetry": "B2g", "relative_intensity": null, "raman_active": true, "kinetic_energy": "O 95%"}, {"frequency_cm-1": 255, "symmetry": "Au", "relative_intensity": null, "raman_active": false, "kinetic_energy": "O 91%"}, {"frequency_cm-1": 257, "symmetry": "Ag", "relative_intensity": null, "raman_active": true, "kinetic_energy": "O 72%, Fe 26%"}, {"frequency_cm-1": 265, "symmetry": "B2u (∥ b)", "relative_intensity": 5, "raman_active": false, "kinetic_energy": "Fe 49%, O 47%"}, {"frequency_cm-1": 271, "symmetry": "B1g", "relative_intensity": null, "raman_active": true, "kinetic_energy": "O 72%, Fe 27%"}, {"frequency_cm-1": 285, "symmetry": "B3g", "relative_intensity": null, "raman_active": true, "kinetic_energy": "O 93%"}, {"frequency_cm-1": 289, "symmetry": "B1u (∥ c)", "relative_intensity": 38, "raman_active": false, "kinetic_energy": "O 69%, Fe 31%"}, {"frequency_cm-1": 300, "symmetry": "Ag", "relative_intensity": null, "raman_active": true, "kinetic_energy": "O 85%"}, {"frequency_cm-1": 318, "symmetry": "B2u (∥ b)", "relative_intensity": 0, "raman_active": false, "kinetic_energy": "O 81%"}, {"frequency_cm-1": 343, "symmetry": "B1u (∥ c)", "relative_intensity": 0, "raman_active": false, "kinetic_energy": "O 95%"}, {"frequency_cm-1": 353, "symmetry": "B3g", "relative_intensity": null, "raman_active": true, "kinetic_energy": "O 94%"}, {"frequency_cm-1": 359, "symmetry": "Au", "relative_intensity": null, "raman_active": false, "kinetic_energy": "Fe 82%, O 17%"}, {"frequency_cm-1": 360, "symmetry": "Ag", "relative_intensity": null, "raman_active": true, "kinetic_energy": "Fe 49%, O 49%"}, {"frequency_cm-1": 361, "symmetry": "B2g", "relative_intensity": null, "raman_active": true, "kinetic_energy": "Fe 80%, O 19%"}, {"frequency_cm-1": 380, "symmetry": "B2u (∥ b)", "relative_intensity": 12, "raman_active": false, "kinetic_energy": "O 61%, Fe 38%"}, {"frequency_cm-1": 572, "symmetry": "Ag", "relative_intensity": null, "raman_active": true, "kinetic_energy": "O 74%, Fe 25%", "motion": "stretches Fe–O"}, {"frequency_cm-1": 574, "symmetry": "B3g", "relative_intensity": null, "raman_active": true, "kinetic_energy": "O 75%, Fe 25%", "motion": "stretches Fe–O"}, {"frequency_cm-1": 576, "symmetry": "B1u (∥ c)", "relative_intensity": 45, "raman_active": false, "kinetic_energy": "O 77%, Fe 23%", "motion": "stretches Fe–O"}, {"frequency_cm-1": 583, "symmetry": "B1u (∥ c)", "relative_intensity": 27, "raman_active": false, "kinetic_energy": "O 84%, Fe 16%", "motion": "stretches Fe–O"}, {"frequency_cm-1": 586, "symmetry": "B2u (∥ b)", "relative_intensity": 100, "raman_active": false, "kinetic_energy": "O 76%, Fe 23%", "motion": "stretches Fe–O"}, {"frequency_cm-1": 628, "symmetry": "B3g", "relative_intensity": null, "raman_active": true, "kinetic_energy": "O 87%", "motion": "stretches Fe–O"}, {"frequency_cm-1": 635, "symmetry": "Ag", "relative_intensity": null, "raman_active": true, "kinetic_energy": "O 89%", "motion": "stretches Fe–O"}, {"frequency_cm-1": 643, "symmetry": "B2u (∥ b)", "relative_intensity": 4, "raman_active": false, "kinetic_energy": "O 88%", "motion": "stretches Fe–O"}, {"frequency_cm-1": 662, "symmetry": "B3u (∥ a)", "relative_intensity": 70, "raman_active": false, "kinetic_energy": "O 87%", "motion": "stretches Fe–O"}, {"frequency_cm-1": 662, "symmetry": "B1g", "relative_intensity": null, "raman_active": true, "kinetic_energy": "O 87%", "motion": "stretches Fe–O"}, {"frequency_cm-1": 768, "symmetry": "B1u (∥ c)", "relative_intensity": 15, "raman_active": false, "kinetic_energy": "O 96%", "motion": "stretches Fe–O"}, {"frequency_cm-1": 781, "symmetry": "B3g", "relative_intensity": null, "raman_active": true, "kinetic_energy": "O 93%", "motion": "stretches Fe–O"}]}, "ground_state": {"method": "r²SCAN+U", "program": "dft", "energy_above_hull_meV_per_atom": 0, "magnetic_order": "antiferromagnetic"}, "notes_on_the_results": {"notes": ["The Born charges, as means over directions and each element's atoms, are 1.20 for K, 2.62 for Ba, 2.44 for Fe and −2.09 for O. A line's dipole needn't follow from the mean Born charges, since their principal values run from −3.30 to −1.13 for O."]}, "run_times": {"this_property": ["r²SCAN+U finite-difference Γ-point phonons with their ground state (48 atoms, 12 k-points, spin-polarised): 7.4 min on 16 vCPUs (AMD EPYC).", "r²SCAN+U single point with Berry-phase polarisation, 24 runs (48 atoms, 16 k-points, spin-polarised): 24 to 52 s each on 16 vCPUs (AMD EPYC), summing to 17 min.", "HSE06 single point (48 atoms, 4 k-points, spin-polarised): 48 s on 16 vCPUs (AMD EPYC).", "HSE06 DFPT permittivity and Born charges with their ground state (48 atoms, 4 k-points, further k-points of its own for the field's response, spin-polarised): 7.7 min on 32 vCPUs (AMD EPYC).", "Together these used 11 vCPU-hours."]}}